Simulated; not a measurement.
{"formula": "Zr3GeCN", "space_group": "P-3m1", "property": "optical response and colour of a metal", "method": {"name": "r²SCAN", "program": "dft", "known_error": "In our tests on 21 metals, its reflectance near 633 nm missed the measured one by 4 percentage points in the median, but by 19 to 28 in copper, TiN and AuAl₂, and in an earlier test by 38 in VN."}, "notes": ["The spectrum is that of independent particles, without local fields or spin–orbit coupling. The free electrons' damping isn't calculated, but taken as 0.1 eV. The transitions between bands are smeared by 0.1 eV, and their lifetimes, which would smooth peaks and dips, are left out.", "A reflectance is a flat surface's at normal incidence, and the colour is that of its mirror reflection in daylight. They and ε are means over polarisations. The film is free-standing and has that mean ε, and the sunlight is AM1.5G. The sphere is far smaller than the wavelength, and a value for a range is a mean over photon energy.", "The lowest plasmon is taken as the first energy at which ε₁ rises through zero with an ε₂ under 2, or under 5 if that zero is sharp. The strongest peak of energy loss can lie far higher. Over 8 eV ε₁ often grazes zero, so the plasmon can be many eV wide, and another zero could have counted. Its energy hasn't been tested against measurement."], "structure": {"cell": {"a": 3.299, "c": 19.05}, "sites": [["Zr", "1a", 0, 0, 0], ["Zr", "1b", 0, 0, 0.5], ["Zr", "2d", "1/3", "2/3", 0.1361], ["Zr", "2d", "1/3", "2/3", 0.362], ["Ge", "2c", 0, 0, 0.2483], ["C", "2d", "1/3", "2/3", 0.5739], ["N", "2d", "1/3", "2/3", 0.9319]], "relaxed_in": "r²SCAN", "starting_structure": "a calculated one from the Open Quantum Materials Database"}, "values": {"unscreened_plasma_energy_of_free_electrons_eV": 3.94, "least_unscreened_plasma_energy_over_polarisations_eV": 3.83, "polarisation_of_plasmon_and_onset": "none, as they are those of the mean ε", "lowest_plasmon_eV": 16.13, "interband_onset_eV": null, "reflectance_percent": {"450 nm": 52, "550 nm": 57, "633 nm": 59, "650 nm": 59}, "permittivity_at_633_nm": {"ε1": -4.8, "ε2": 21}, "interband_ε2": {"0.5 eV": 64, "0.75 eV": 49, "1 eV": 40, "1.25 eV": 35, "1.5 eV": 30, "2 eV": 20, "3 eV": 11, "5 eV": 7.8}, "plasmonic_quality_−ε1/ε2_at_633_nm": 0.23, "colour_CIELAB": {"L*": 80, "a*": -1, "b*": 4, "C*": 5}, "sunlight_absorbed_by_an_opaque_piece_percent": 40, "daylight_through_a_10_nm_film_percent": 24, "width_of_hyperbolic_range_eV": 0.0, "absorption_of_a_small_sphere_in_water_um2_per_um3": {"400 to 700 nm": 18, "700 to 1350 nm": 4.7}, "mean_interband_ε2_from_800_to_2500_nm": 42}, "ground_state": {"method": "r²SCAN", "program": "dft", "energy_above_hull_meV_per_atom": 95, "magnetic_order": "none"}, "notes_on_the_results": {"notes": ["The free electrons' plasma energy is 3.94 eV (4.0 across c and 3.8 along c). The mean ε₁ first rises through zero at 3.65 eV, but with an ε₂ of 8.2 that is too damped to count as a plasmon. The lowest zero that is sharp, or has little loss, is the plasmon at 16.13 eV.", "The mean ε₂ of the transitions between bands is already over 1 at 0.3 eV, the lowest energy that is looked at, so no onset is given. A clear window, in which it stays under 1 just above the plasmon, is looked for only where the plasmon lies under 5 eV.", "At 633 nm, depending on the polarisation, it reflects 62% across c and 53% along c, a contrast of 9 points.", "The absorption of a small sphere of it in water has no strong, clear peak between 0.5 and 5 eV, but rises to 51 μm² per μm³ by 5 eV. The sphere's plasmon needs ε₁ near −3.5 and a small ε₂.", "From 3.31 eV to 4.40 eV, ε₁ is negative for one polarisation and positive for another, and that is the widest of several such stretches. But to count as hyperbolic it has to be larger in size than ε₂ in both, and no such range is 0.05 eV wide. Within that stretch it comes nearest at 3.47 eV, where ε is −1.1 + 8.6i across c and 1.0 + 8.0i along c."]}, "run_times": {"this_property": ["r²SCAN single point with independent-particle optics (12 atoms, 441 k-points, 146 bands, k·p interpolation between the k-points): 2.0 min on 4 vCPUs (Intel Xeon)."]}}